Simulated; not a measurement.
{"formula": "C18H12F4N2S2", "space_group": "P2_1/c", "property": "electric field gradients and quadrupole couplings", "method": {"name": "r²SCAN+rVV10", "program": "dft", "known_error": "In our tests on 74 crystals, 83 quadrupole couplings of various elements lay typically 10% from the measured ones, and within 25% four times in five, though small ones can be far off."}, "notes": ["The gradients are for atoms at rest. Vzz is the tensor's principal value of largest size. A coupling is the size of eQVzz/h, for the isotope's tabulated quadrupole moment Q (Stone, IAEA, INDC(NDS)-0833, 2021). A site's number counts its element's sites in the structure's order.", "Our tests had no ²H, and no ¹⁴N in a molecule. Where water or a CH₃, NH₃ or NH₄ group turns, a measured coupling is an average, and can be far smaller.", "The remaining notes are on the crystal's structure and ground state.", "In a crystal of molecules, the gap in r²SCAN+rVV10 was typically 35 to 45% narrower than by G₀W₀ in our tests."], "caution": "Some of these results are doubtful; see the notes after them.", "structure": {"cell": {"a": 15.41, "b": 4.615, "c": 11.353, "beta": 94.94}, "sites": [["C", "4e", 0.0252, 0.134, 0.4011], ["C", "4e", 0.0509, 0.7155, 0.0512], ["C", "4e", 0.0782, 0.5847, 0.9508], ["C", "4e", 0.1596, 0.6768, 0.8968], ["C", "4e", 0.2487, 0.155, 0.3113], ["C", "4e", 0.3148, 0.126, 0.8077], ["C", "4e", 0.3389, -0.0182, 0.7091], ["C", "4e", 0.4071, 0.7179, 0.2366], ["C", "4e", 0.4342, 0.7226, 0.3547], ["H", "4e", 0.1427, 0.7373, 0.8042], ["H", "4e", 0.1855, 0.6307, 0.4434], ["H", "4e", 0.2192, 0.085, 0.2246], ["H", "4e", 0.3077, 0.0199, 0.621], ["H", "4e", 0.4353, 0.6439, 0.6731], ["H", "4e", 0.485, 0.6456, 0.8988], ["N", "4e", 0.2258, 0.0491, 0.4079], ["S", "4e", 0.3764, 0.0141, 0.9336], ["F", "4e", 0.0474, 0.2296, 0.8039], ["F", "4e", 0.0983, 0.5692, 0.6041]], "relaxed_in": "r²SCAN+rVV10", "starting_structure": "a measured one from the Crystallography Open Database"}, "values": {"sites": {"C1": {"Vzz_1e21_V_per_m2": 4.22, "asymmetry": 0.63}, "C2": {"Vzz_1e21_V_per_m2": 4.3, "asymmetry": 0.61}, "C3": {"Vzz_1e21_V_per_m2": 1.53, "asymmetry": 0.03}, "C4": {"Vzz_1e21_V_per_m2": -2.07, "asymmetry": 0.99}, "C5": {"Vzz_1e21_V_per_m2": 3.28, "asymmetry": 0.0}, "C6": {"Vzz_1e21_V_per_m2": -2.24, "asymmetry": 0.47}, "C7": {"Vzz_1e21_V_per_m2": 2.68, "asymmetry": 0.17}, "C8": {"Vzz_1e21_V_per_m2": 2.18, "asymmetry": 0.15}, "C9": {"Vzz_1e21_V_per_m2": -2.35, "asymmetry": 0.03}, "H1": {"Vzz_1e21_V_per_m2": 2.62, "asymmetry": 0.06, "isotope": "2H", "quadrupole_coupling_size_MHz": 0.181, "highest_NQR_line_MHz": 0.138}, "H2": {"Vzz_1e21_V_per_m2": 2.66, "asymmetry": 0.04, "isotope": "2H", "quadrupole_coupling_size_MHz": 0.184, "highest_NQR_line_MHz": 0.14}, "H3": {"Vzz_1e21_V_per_m2": 2.6, "asymmetry": 0.07, "isotope": "2H", "quadrupole_coupling_size_MHz": 0.18, "highest_NQR_line_MHz": 0.138}, "H4": {"Vzz_1e21_V_per_m2": 2.73, "asymmetry": 0.06, "isotope": "2H", "quadrupole_coupling_size_MHz": 0.188, "highest_NQR_line_MHz": 0.144}, "H5": {"Vzz_1e21_V_per_m2": 2.94, "asymmetry": 0.06, "isotope": "2H", "quadrupole_coupling_size_MHz": 0.203, "highest_NQR_line_MHz": 0.155}, "H6": {"Vzz_1e21_V_per_m2": 2.98, "asymmetry": 0.07, "isotope": "2H", "quadrupole_coupling_size_MHz": 0.206, "highest_NQR_line_MHz": 0.158}, "N": {"Vzz_1e21_V_per_m2": -8.4, "asymmetry": 0.07, "Vzz_axis": "at 49° to its shortest bond (to C)", "isotope": "14N", "quadrupole_coupling_size_MHz": 4.15, "highest_NQR_line_MHz": 3.18}, "S": {"Vzz_1e21_V_per_m2": 15.8, "asymmetry": 0.49, "isotope": "33S", "quadrupole_coupling_size_MHz": 26.4, "highest_NQR_line_MHz": 13.7}, "F1": {"Vzz_1e21_V_per_m2": 28.2, "asymmetry": 0.15}, "F2": {"Vzz_1e21_V_per_m2": 28.2, "asymmetry": 0.14}}}, "ground_state": {"method": "r²SCAN+rVV10", "program": "dft", "energy_above_hull_meV_per_atom": 357, "magnetic_order": "none"}, "notes_on_the_results": {"notes": ["Among the atoms of N, Vzz lies along 2 different directions.", "By Löwdin's projections, N's p orbital along the axis of Vzz holds 1.59 electrons, and the two across it 1.15 each on average. These counts move charge from anions to cations, so they compare only between sites with like neighbours, and to about 0.03 electron. In our tests such counts followed large changes of a gradient, but not always those of about 10%.", "Where the asymmetry is near 1, Vzz's sign and axis say little.", "The remaining notes are on the crystal's structure and ground state.", "Its volume ends 9% smaller than in the measured structure from which it began. The calculation leaves out thermal and zero-point expansion."]}, "run_times": {"this_property": ["r²SCAN+rVV10 single point with electric field gradients (76 atoms, 48 k-points): 32 s on 16 vCPUs (Intel Xeon).", "r²SCAN+rVV10 single point (76 atoms, 48 k-points): 51 s on 16 vCPUs (Intel Xeon).", "Together these used 22 vCPU-minutes."]}}